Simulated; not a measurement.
{"property": "binding energies and charge levels of a defect pair", "host": "α-quartz SiO₂", "formula": "SiO2", "space_group": "P3_221", "defect": "Mg on a site of Si next to an interstitial F", "symbol": "Mg_Si–F_i", "method": "The defects' values and the gaps are calculated by DFT, and not measured. The main ones are the hybrid HSE06's, with PBE0's and r²SCAN's beside them where those were obtained. The program is the DFT code, a plane-wave PAW code, at 420 eV, with one mean-value k-point in each supercell. In every functional the cell is held at r²SCAN's lattice, and the host's sites and the distances between them are r²SCAN's. At each charge r²SCAN relaxed many starts in the small cell (sites, bonds made or broken, spins and random moves), and the best of those in the main cell. HSE06 then relaxed the best few at the charges that might be stable, with further starts where a carrier might settle on one atom. PBE0, whose gap is wider, relaxed HSE06's lowest states again. Charged cells have Kumagai and Oba's correction (Phys. Rev. B 89, 195205), by our own code, with the static permittivity. Band edges are the perfect crystal's in the same functional, a hybrid's from a coarse mesh plus r²SCAN's change to a fine one, and they aren't shifted to the measured gap. As a check of the size, r²SCAN's lowest structures were relaxed again in the large cell. There is no spin–orbit coupling, dispersion term or vibrational energy. Each run's spin is collinear and fixed. Open shells with no net spin were tried only on dangling bonds in a covalent crystal, or where some moments had turned over by themselves. Holes on separate anions were mostly tried only with parallel spins, so their net spin is undecided.", "known_error": "Against 60 measured levels of pairs, most of them in Si and none a deep one in an oxide, this method's HSE06 missed by 0.09 eV on average and by at most 0.42, so close levels or spins may be in the wrong order, and 14 of the 60 came out metastable or at or beyond a band's edge. Against 18 measured binding energies HSE06 missed by 0.21 eV on average and by at most 0.74, nearly always binding too strongly. Other functionals' values weren't checked against measurements. Levels in wide-gap oxides and nitrides are probably less sure, since they move with the share of exact exchange. The large cell moved about 95% of r²SCAN's levels and bindings by 0.09 eV or less, though it tends to move a layered host's further. Searching 61 defects again, with three times the random moves, found a lower state in HSE06 for 5 of them, by 0.2 to 0.5 eV, and at 7 of 183 stable charges.", "definitions": "The two parts are nearest neighbours of their kinds of site, and an interstitial lies beside its partner or on an atom beside it. A binding energy is the separate parts' energy less the pair's, so it's positive where they attract. At a fixed charge the parts share it in the cheapest way that their counted states allow, which may leave a hole (h⁺) or an electron (e⁻) to the crystal. At a given Fermi level each has its own stable charge, and electrons come and go at that level. A neutral defect is the lowest of its neutral state and its charged ones with their carriers given to the crystal, at the band's edge or self-trapped. Each charge has the lowest sites, shape and spin that were found for it, so a level may join states on unlike sites. Levels are thermodynamic. Stable charges, structures and unlabelled values are HSE06's. A level at or just beyond an edge is of a localised state, and may lie inside the real gap, above all where HSE06's is too narrow. Another functional's values are for the same charges, from its own valence band, and may lie outside its own gap. They're left out where no such state was obtained in it, or its lowest isn't counted. A state isn't counted if a carrier has over 30% of its weight spread on the far half of the atoms, so shallow, hydrogen-like levels are missing, and such a donor or acceptor shows as charged across the gap. Nor is one in which the host breaks down at an extreme charge, by joining its anions with more holes than the parts bring or by further atoms leaving their sites, though most that have a milder charge's shape do count, as do most pairs with v_O at +2. Such states weren't searched in full. A state's energy is its cell's less the perfect cell's, with its electrons exchanged at the valence band's top and no reservoir for its atoms. Its nearest atoms are in Å from its middle. An atom's moment is the spin in its share of the cell, which can be a neighbour's dangling bond's. A small v is a vacancy.", "notes_with_values_in_HSE06_unless_they_name_another_method": ["Some of these results are doubtful; see the notes after them."], "band_gap_eV": {"HSE06": 7.78, "PBE0": 8.55, "r2SCAN": 6.6}, "binding_energies": {"at_fixed_charge": [{"reaction": "Mg_Si(+1) + F_i(+1) → Mg_Si–F_i(+2)", "doubt": "Undecided, since in HSE06 it would move by -0.7 eV with the rearranged states that aren't counted.", "binding_eV": {"HSE06": 1.22, "r2SCAN": 1.04, "r2SCAN_in_the_large_cell": 1.23}}, {"reaction": "Mg_Si(+1) + F_i(0) → Mg_Si–F_i(+1)", "binding_eV": {"HSE06": 1.62}}, {"reaction": "Mg_Si(0) + F_i(0) → Mg_Si–F_i(0)", "binding_eV": {"HSE06": 1.47, "PBE0": 1.45}}, {"reaction": "Mg_Si(0) + F_i(-1) → Mg_Si–F_i(-1)", "binding_eV": {"HSE06": 1.58, "PBE0": 1.58}}, {"reaction": "Mg_Si(-1) + F_i(-1) → Mg_Si–F_i(-2)", "binding_eV": {"HSE06": 0.37, "PBE0": 0.38, "r2SCAN": 0.11, "r2SCAN_in_the_large_cell": 0.18}}, {"reaction": "Mg_Si(-2) + F_i(-1) → Mg_Si–F_i(-3)", "binding_eV": {"HSE06": -1.21, "PBE0": -1.22, "r2SCAN": -1.26, "r2SCAN_in_the_large_cell": -1.3}}], "by_fermi_level_in_HSE06": [{"fermi_level": "the valence band's top", "reaction": "Mg_Si(+1) + F_i(+1) → Mg_Si–F_i(+2)", "doubt": "Undecided, since in HSE06 it would move by -1.8 eV with the rearranged states that aren't counted.", "binding_eV": {"HSE06": 1.22}}, {"fermi_level": "mid-gap", "reaction": "Mg_Si(-2) + F_i(-1) → Mg_Si–F_i(-2) + e⁻", "binding_eV": {"HSE06": -0.5}}, {"fermi_level": "the conduction band's bottom", "reaction": "Mg_Si(-2) + F_i(-1) → Mg_Si–F_i(-3)", "binding_eV": {"HSE06": -1.21}}], "between_neutral_defects_in_HSE06": {"binding_eV": {"HSE06": 1.47}, "with_their_carriers_in_the_crystal": []}}, "stable_charges_in_HSE06": [2, 1, 0, -1, -2, -3], "charge_transition_levels": [{"transition": "(+2/+1)", "above_valence_band_eV": {"HSE06": 0.48, "PBE0": 0.88}, "below_conduction_band_in_HSE06_eV": 7.3}, {"transition": "(+1/0)", "above_valence_band_eV": {"HSE06": 1.33, "PBE0": 1.73}, "below_conduction_band_in_HSE06_eV": 6.46}, {"transition": "(0/-1)", "above_valence_band_eV": {"HSE06": 1.93, "PBE0": 2.32}, "below_conduction_band_in_HSE06_eV": 5.85}, {"transition": "(-1/-2)", "above_valence_band_eV": {"HSE06": 3.35, "PBE0": 3.74}, "below_conduction_band_in_HSE06_eV": 4.43}, {"transition": "(-2/-3)", "above_valence_band_eV": {"HSE06": 4.61, "PBE0": 5.01, "r2SCAN": 3.83, "r2SCAN_in_the_large_cell": 3.91}, "below_conduction_band_in_HSE06_eV": 3.18}], "parts_alone": {"Mg_Si": {"stable_charges_in_HSE06": [1, 0, -1, -2], "charge_transition_levels": [{"transition": "(+1/0)", "above_valence_band_eV": {"HSE06": 1.17, "r2SCAN": 0.16, "r2SCAN_in_the_large_cell": 0.15}, "below_conduction_band_in_HSE06_eV": 6.62}, {"transition": "(0/-1)", "above_valence_band_eV": {"HSE06": 2.14, "PBE0": 2.54, "r2SCAN": 1.19, "r2SCAN_in_the_large_cell": 1.19}, "below_conduction_band_in_HSE06_eV": 5.65}, {"transition": "(-1/-2)", "above_valence_band_eV": {"HSE06": 3.03, "PBE0": 3.41, "r2SCAN": 2.46, "r2SCAN_in_the_large_cell": 2.44}, "below_conduction_band_in_HSE06_eV": 4.76}]}, "F_i": {"stable_charges_in_HSE06": [1, 0, -1], "charge_transition_levels": [{"transition": "(+1/0)", "above_valence_band_eV": {"HSE06": 0.88, "PBE0": 1.27, "r2SCAN": -0.11, "r2SCAN_in_the_large_cell": -0.09}, "below_conduction_band_in_HSE06_eV": 6.9}, {"transition": "(0/-1)", "above_valence_band_eV": {"HSE06": 2.05, "PBE0": 2.44, "r2SCAN": 1.3, "r2SCAN_in_the_large_cell": 1.3}, "below_conduction_band_in_HSE06_eV": 5.74}]}}, "states": [{"method": "HSE06", "charge": 2, "stable_for_fermi_levels_eV": [0.0, 0.48], "net_spin_μB": 1, "structure": "One Mg lies between the sites, with 6 O at 2.03 to 2.35 Å. One F lies 0.98 Å from a 2-fold site of O, with 1 O at 1.40 Å. A 4-fold site of Si is empty, 1.82 Å from the Mg and 2.02 Å from the F. Those two atoms are 3.11 Å apart. Of the host's other atoms, these have drawn together: O–O from 2.65 to 1.45 Å. Its largest moments, in μB, are 0.86 on O.", "energy_eV": {"HSE06": -2087.429}, "of_which_Kumagai_Oba_correction_eV": 1.479, "nearest_atoms": ["Mg -1.51 0.24 -0.31", "F 1.57 -0.16 -0.44", "O 0.28 -1.06 1.51", "O 0.57 0.70 -0.92", "O -0.73 -1.44 0.54", "O -1.08 1.32 1.35", "O -1.99 1.77 -1.64", "O -3.71 0.61 -0.24", "O -1.99 -1.64 -1.64"], "next_state_found": {"method": "HSE06", "higher_by_eV": {"HSE06": 0.05}, "net_spin_μB": 1, "structure": "One Mg lies between the sites, with 6 O at 2.04 to 2.34 Å. One F lies 0.96 Å from a 2-fold site of O, with 1 O at 1.40 Å. A 4-fold site of Si is empty, 1.83 Å from the Mg and 2.01 Å from the F. Those two atoms are 3.12 Å apart. Of the host's other atoms, these have drawn together: O–O from 2.65 to 1.45 Å. Its largest moments, in μB, are 0.88 on O."}}, {"method": "HSE06", "charge": 1, "stable_for_fermi_levels_eV": [0.48, 1.33], "net_spin_μB": 0, "structure": "One Mg lies between the sites, with 5 O at 1.81 to 2.37 Å. One F lies between the sites, with 1 O at 1.40 Å. A 4-fold site of Si is empty, 1.63 Å from the Mg and 2.09 Å from the F. Those two atoms are 3.08 Å apart. Of the host's other atoms, these have drawn together: O–O from 2.65 to 1.45 Å.", "energy_eV": {"HSE06": -2086.947}, "of_which_Kumagai_Oba_correction_eV": 0.399, "nearest_atoms": ["Mg -1.45 0.31 -0.17", "F 1.58 -0.18 -0.52", "O 0.28 -1.15 1.37", "O 0.55 0.64 -1.00", "O -0.80 -1.51 0.48", "O -1.18 1.37 1.28", "O -2.06 1.72 -1.69"], "next_state_found": {"method": "HSE06", "higher_by_eV": {"HSE06": 0.32}, "net_spin_μB": 2, "structure": "One Mg lies between the sites, with 5 O at 1.86 to 2.28 Å. One F lies between the sites, with 1 O at 1.41 Å. A 4-fold site of Si is empty, 1.74 Å from the Mg and 1.99 Å from the F. Those two atoms are 3.68 Å apart. Its largest moments, in μB, are 0.87 on O, 0.51 on O and 0.44 on O."}}, {"method": "HSE06", "charge": 0, "stable_for_fermi_levels_eV": [1.33, 1.93], "net_spin_μB": 1, "structure": "One F lies between the sites, with 1 O at 1.40 Å. One Mg lies 0.45 Å from a 4-fold site of Si, with 4 O at 1.80 to 2.04 Å. Those two atoms are 2.66 Å apart. Its largest moments, in μB, are 0.54 on O and 0.41 on O.", "energy_eV": {"HSE06": -2085.622}, "of_which_Kumagai_Oba_correction_eV": 0, "nearest_atoms": ["F -0.70 -0.96 -0.61", "Mg 0.70 0.96 0.61", "O 0.58 -0.43 -0.88", "O 2.40 0.96 1.17", "O -0.41 2.30 0.00", "O -0.72 0.40 1.73"], "next_state_found": {"method": "HSE06", "higher_by_eV": {"HSE06": 0.09}, "net_spin_μB": 1, "structure": "One F lies between the sites, with 1 O at 1.41 Å. One Mg lies on a 4-fold site of Si, with 4 O at 1.82 to 1.99 Å. Those two atoms are 2.60 Å apart. Its largest moments, in μB, are 0.77 on O and 0.11 on O."}}, {"method": "HSE06", "charge": -1, "stable_for_fermi_levels_eV": [1.93, 3.35], "net_spin_μB": 0, "structure": "One F lies between the sites, with 1 O at 1.41 Å. One Mg lies 0.47 Å from a 4-fold site of Si, with 4 O at 1.83 to 2.13 Å. Those two atoms are 2.70 Å apart.", "energy_eV": {"HSE06": -2083.689}, "of_which_Kumagai_Oba_correction_eV": 0.297, "nearest_atoms": ["F -0.62 -1.00 -0.67", "Mg 0.62 1.00 0.67", "O 0.66 -0.46 -0.89", "O -0.09 2.41 -0.26", "O 2.43 0.94 1.00", "O -0.47 0.10 1.89"], "next_state_found": {"method": "HSE06", "higher_by_eV": {"HSE06": 0.28}, "net_spin_μB": 2, "structure": "One O lies between the sites, with 1 Si at 1.67 Å, 1 Mg at 2.07 Å and 1 F at 2.09 Å. One F lies between the sites, with 1 Si at 1.82 Å, 1 Mg at 2.02 Å and 1 O at 2.09 Å. One Mg lies 0.35 Å from a 4-fold site of Si, with 4 O at 1.85 to 2.07 Å and 1 F at 2.02 Å. A 2-fold site of O is empty, 1.11 Å from the O, 1.16 Å from the F and 1.34 Å from the Mg. Its largest moments, in μB, are 0.83 on O, 0.80 on O, 0.11 on F and 0.11 on O."}}, {"method": "HSE06", "charge": -2, "stable_for_fermi_levels_eV": [3.35, 4.61], "net_spin_μB": 1, "structure": "One O lies between the sites, with 1 Si at 1.67 Å, 1 F at 2.09 Å and 1 Mg at 2.19 Å. One F lies between the sites, with 1 Si at 1.77 Å, 1 Mg at 2.09 Å and 1 O at 2.09 Å. One Mg lies on a 4-fold site of Si, with 4 O at 1.89 to 2.19 Å and 1 F at 2.09 Å. A 2-fold site of O is empty, 1.06 Å from the O, 1.18 Å from the F and 1.48 Å from the Mg. Its largest moments, in μB, are 0.84 on O and 0.11 on F.", "energy_eV": {"HSE06": -2080.341}, "of_which_Kumagai_Oba_correction_eV": 1.307, "nearest_atoms": ["O 0.32 0.91 0.71", "F 0.76 -0.83 -0.36", "Mg -1.20 -0.11 -0.50", "Si 1.22 -0.37 1.28", "O -1.82 1.55 -1.15", "O -2.26 -0.76 0.93", "O -1.41 -1.35 -1.92"], "next_state_found": {"method": "HSE06", "higher_by_eV": {"HSE06": 0.04}, "net_spin_μB": 1, "structure": "One Mg lies on a 4-fold site of Si, with 4 O at 1.87 to 2.11 Å and 1 F at 2.24 Å. One F lies between the sites, with 1 Si at 1.72 Å, 1 O at 2.09 Å and 1 Mg at 2.24 Å. Those two atoms are 2.24 Å apart. Its largest moments, in μB, are 0.83 on O and 0.11 on F."}}, {"method": "HSE06", "charge": -3, "stable_for_fermi_levels_eV": [4.61, 7.78], "net_spin_μB": 0, "structure": "One O lies between the sites, with 2 Si at 1.66 to 1.80 Å and 1 Mg at 2.18 Å. One Mg lies on a 4-fold site of Si, with 4 O at 1.89 to 2.18 Å and 1 F at 2.02 Å. One F lies between the sites, with 1 Si at 1.73 Å and 1 Mg at 2.02 Å. A 2-fold site of O is empty, 1.41 Å from the O, 1.45 Å from the Mg and 1.02 Å from the F. Of the host's other atoms, these have drawn together: Si–Si from 3.06 to 2.56 Å.", "energy_eV": {"HSE06": -2075.733}, "of_which_Kumagai_Oba_correction_eV": 2.934, "nearest_atoms": ["O -0.61 0.39 -1.13", "Mg -0.74 -0.52 0.85", "F 1.10 0.18 0.39", "Si 0.72 1.34 -0.84", "Si -1.37 1.52 -2.30", "O -1.83 0.85 1.57", "O -1.87 -1.99 0.42", "O 0.17 -1.23 2.43"], "next_state_found": {"method": "HSE06", "higher_by_eV": {"HSE06": 0.34}, "net_spin_μB": 0, "structure": "One O lies between the sites, with 1 Si at 1.53 Å and 1 Mg at 1.90 Å. One Mg lies 0.31 Å from a 4-fold site of Si, with 4 O at 1.90 to 1.93 Å and 1 F at 2.27 Å. One F lies between the sites, with 1 Si at 1.70 Å and 1 Mg at 2.27 Å. A 2-fold site of O is empty, 1.11 Å from the O, 1.35 Å from the Mg and 1.65 Å from the F."}}], "search": {"charges_tried": [-5, -4, -3, -2, -1, 0, 1, 2, 3], "r2SCAN_relaxations_in_the_small_cell": 721, "r2SCAN_relaxations_in_the_main_cell": 91, "HSE06_relaxations": 46}, "host_crystal": {"lattice": "relaxed in r²SCAN", "primitive_cell_Å": ["4.9208 0.0000 0.0000", "-2.4604 4.2615 0.0000", "0.0000 0.0000 5.4165"], "atoms_Å": ["Si 2.3079 0.0000 3.6110", "Si -1.1539 1.9987 1.8055", "Si 1.3064 2.2628 0.0000", "O -1.0889 3.1153 2.9720", "O 0.3069 1.7608 1.1665", "O 0.7820 3.6469 4.7775", "O 3.2424 0.6146 2.4444", "O 1.3715 1.1462 4.2499", "O 2.7673 2.5007 0.6389"], "static_permittivity_in_r2SCAN_xx_yy_zz": [4.4, 4.4, 4.6], "supercells": {"small": {"atoms": 72, "nearest_image_Å": 10.1}, "main": {"atoms": 144, "nearest_image_Å": 13, "matrix": [[-2, 1, 0], [-2, -3, 0], [2, 1, 2]], "k_point": [0.23, -0.23, -0.25]}, "large": {"atoms": 288, "nearest_image_Å": 16.9}}}, "notes_on_the_results": {"notes_with_values_in_HSE06_unless_they_name_another_method": ["Mg_Si–F_i(+2) is metastable: in r²SCAN the same atoms are 2.71 eV lower as another defect, which isn't counted and wasn't itself searched. There: One O lies between the sites, with 2 O at 1.36 to 1.38 Å. One Mg lies between the sites, with 5 O at 1.89 to 2.37 Å. One F lies on a 2-fold site of O, with 1 Si at 1.57 Å. A 4-fold site of Si is empty, 1.36 Å from the O, 2.18 Å from the Mg and 1.89 Å from the F. Its largest moments, in μB, are 0.34 on O, 0.22 on O, 0.17 on O and 0.15 on O.", "Mg_Si–F_i(+2) has more bonds between the host's anions than at -3, so its further holes may be held by the rearranged host as much as by the defect.", "Mg_Si–F_i(+1) is metastable: in r²SCAN the same atoms are 2.76 eV lower as another defect, which isn't counted and wasn't itself searched. There: One O lies between the sites, with 2 O at 1.42 to 1.47 Å. One Mg lies between the sites, with 5 O at 1.82 to 2.21 Å. One F lies 0.34 Å from a 2-fold site of O, with 1 Si at 1.56 Å. A 4-fold site of Si is empty, 1.52 Å from the O, 1.76 Å from the Mg and 1.90 Å from the F.", "Mg_Si–F_i(+1) has more bonds between the host's anions than at -3, so its further holes may be held by the rearranged host as much as by the defect.", "Mg_Si–F_i(0) is metastable: in r²SCAN the same atoms are 2.17 eV lower as another defect, which isn't counted and wasn't itself searched. There: One F lies 0.37 Å from a 2-fold site of O, with 1 Si at 1.62 Å and 1 Mg at 1.95 Å. One Mg lies on a 4-fold site of Si, with 4 O at 1.83 to 2.26 Å and 1 F at 1.95 Å. One O lies 0.98 Å from a 2-fold site of O, with 1 O at 1.34 Å and 1 Mg at 2.26 Å. Its largest moments, in μB, are 0.67 on O and 0.28 on O.", "Mg_Si–F_i(-1) is metastable: in r²SCAN the same atoms are 0.72 eV lower as another defect, which isn't counted and wasn't itself searched. There: One O lies between the sites, with 1 O at 1.51 Å and 1 Mg at 2.01 Å. One F lies 0.40 Å from a 2-fold site of O, with 1 Si at 1.61 Å and 1 Mg at 1.97 Å. One Mg lies on a 4-fold site of Si, with 4 O at 1.86 to 2.01 Å and 1 F at 1.97 Å.", "Mg_Si–F_i(-3) has a charge correction of 2.9 eV, so its energy is less sure.", "Mg_Si–F_i(-3) fits a point charge poorly, so its correction may be off by 0.2 eV, by a rough estimate.", "In r²SCAN, at some Fermi levels, the atoms of Mg_Si–F_i are lower as another defect of charge 0, which isn't counted. There: One F lies 0.37 Å from a 2-fold site of O, with 1 Si at 1.62 Å and 1 Mg at 1.95 Å. One Mg lies on a 4-fold site of Si, with 4 O at 1.83 to 2.26 Å and 1 F at 1.95 Å. One O lies 0.98 Å from a 2-fold site of O, with 1 O at 1.34 Å and 1 Mg at 2.26 Å. Its largest moments, in μB, are 0.67 on O and 0.28 on O.", "Mg_Si(+1) has more of the host's atoms off their sites than at -2, so its further carriers may be held by the rearranged host as much as by the defect.", "Mg_Si(+1) wasn't searched in full, and its shape wasn't carried to further charges or to pairs, so a pair's binding against it may be too weak.", "Mg_Si(0) has more of the host's atoms off their sites than at -2, so its further carriers may be held by the rearranged host as much as by the defect.", "Mg_Si(+2) has a state in which atoms of the host have joined or left their sites to take the further holes, which isn't counted. It would lie under the less positive charges for a Fermi level below 1.37 eV.", "F_i(+1) is metastable: in r²SCAN the same atoms are 0.52 eV lower as another defect, which isn't counted and wasn't itself searched. There: One O lies between the sites, with 1 O at 1.52 Å and 1 Si at 1.65 Å. One F lies 0.48 Å from a 2-fold site of O, with 2 Si at 1.69 to 1.83 Å. Those two atoms are 2.38 Å apart.", "F_i(+1) is metastable: in HSE06 the same atoms are 0.21 eV lower as another defect, which isn't counted and wasn't itself searched. There: One O lies between the sites, with 1 O at 1.45 Å and 1 Si at 1.62 Å. One F lies 0.62 Å from a 2-fold site of O, with 2 Si at 1.72 Å. Those two atoms are 2.37 Å apart. Of the host's other atoms, these have drawn apart: Si–O from 1.61 to 2.31 Å.", "In r²SCAN, at some Fermi levels, the atoms of F_i are lower as another defect of charge +1, which isn't counted. There: One O lies between the sites, with 1 O at 1.52 Å and 1 Si at 1.65 Å. One F lies 0.48 Å from a 2-fold site of O, with 2 Si at 1.69 to 1.83 Å. Those two atoms are 2.38 Å apart."]}, "run_times": ["search of many r²SCAN relaxations, four at a time, in the small cell, 13 runs (72 to 73 atoms): 774 to 2,836 s each on 16 vCPUs (AMD EPYC).", "r²SCAN relaxation, in the main cell, 92 runs: 29 to 607 s each on 8 vCPUs (AMD EPYC, Intel Xeon).", "HSE06 band edges, in the primitive cell (9 atoms): 14 s on 32 vCPUs (AMD EPYC).", "r²SCAN band edges, in the primitive cell, 2 runs (9 atoms): 5 to 16 s each on 32 vCPUs (AMD EPYC).", "HSE06 relaxation, in the main cell, 47 runs: 5 to 26 s each on one H100.", "HSE06 relaxation, in the main cell, which ended unfinished, 2 runs: 28 to 31 s each on one H100.", "r²SCAN relaxation, in the large cell: 27 s on 32 vCPUs (AMD EPYC).", "r²SCAN relaxation, in the large cell, 6 runs: 6 to 10 s each on one H100.", "PBE0 relaxation, in the main cell, 7 runs: 5 to 15 s each on one H100.", "PBE0 band edges, in the primitive cell (9 atoms): 12 s on 32 vCPUs (AMD EPYC)."]}